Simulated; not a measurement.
{"material": "amorphous Sb₅₂Sn₁₂Te₃₆", "family": "selector and phase-change alloys", "design": {"base": "Sb", "second": "Sn", "second_percent": 12, "third": "Te", "third_percent": 36, "fourth": null, "fourth_percent": 0}, "nominal_atomic_percent": {"Sb": 52.0, "Sn": 12.0, "Te": 36.0}, "method": "A learned potential (a NEP) cooled 6 melts of about 100 atoms (starting temperature 1200 K) at 0.7 to 6.3 K/ps, under 0.3 GPa, and another, PET-MAD, annealed them. r²SCAN+rVV10 then relaxed each glass's atoms and volume at 0 K. The melts were cooled under a load, which was chosen to bring six trial glasses near their measured densities. So fast a quench leaves more disorder than a real glass has, and the composition may really crystallise or unmix. The cells were relaxed in r²SCAN+rVV10 at one k-point, without spin, first by VASP and then more tightly by our DFT code, which moved a cell's atoms by up to 0.53 Å. The density, the neighbours, the spectrum and HSE06's levels are our DFT code's, of the cells as it left them. The moduli, the formation energy and any dielectric constant are VASP's, of the cells as VASP had left them. A cell counts as relaxed if no force is over 0.15 eV/Å. A learned potential proposes how the ions follow a strain or a field, and directions in which it slides are pinned. That can leave one cell's modulus a fifth too high. The moduli are Voigt's averages, an upper bound. Neighbours are counted within 0.4 Å of the sum of their covalent radii but not across four-membered rings, and their means are over the atoms. The mean bond length averages each kind of bond's median. The formation energy is from the elements' crystals and molecules, whose runs had their own cutoff and k-meshes, with no correction. The electrons' responses are plain r²SCAN's. The spectrum is our DFT code's, of independent electrons on a 2×2×2 mesh, with the empty bands raised by HSE06's shift. Tauc's line is fitted where α is 100,000 to 400,000 per cm. The index is at 1550 nm, from that spectrum alone. The index leaves out the defects' absorption, below the Tauc gap or under 0.25 eV in r²SCAN. A nearly gapless cell's index can be a fifth from the others'. The gap between a cell's HSE06 levels is left out where its gap at Γ in r²SCAN+rVV10 is under 0.25 eV, as such a cell may have a lower state with spin. In plain r²SCAN the mean gap of the cells whose HSE06 gaps are given is 0.30 eV at Γ, but 0.03 eV on the spectrum's mesh, so a gap at Γ can overstate a cell's band gap.", "check_against_measurements": {"summary": "Against measurements on chalcogenide films and glasses, this method's mean error, and its root-mean-square error in a change, were: density 3% low and 4% (32 cases, and 1 with no value); Young's modulus 14% low and 20% (32 cases); index 7% high and 11% (18 cases); dielectric constant κ 4% high and 24% (8 cases, and 2 with no value); Tauc gap 22% low and 29% (27 cases). Over amorphous materials of all sorts, they were 1% high and 2% for 50 bond lengths, and 1% high and 13% for 53 coordination numbers. Between like materials the Tauc gap did no better than predicting no change. There were too few cases to judge dielectric constant κ. No formation energy or thermal conductivity was compared. The check didn't have our DFT code's relaxation, spectra and levels, so the errors with those are untested.", "properties": {"density": {"bar": "met", "least_change_taken_as_resolved": "10%"}, "Young's modulus": {"bar": "missed, with an error in a change of 20%, against a bar of 13% and 44% for predicting no change", "least_change_taken_as_resolved": "22%"}, "refractive index": {"bar": "missed, with an error in a change of 11%, against a bar of 3.5% and 22% for predicting no change", "least_change_taken_as_resolved": "13%"}, "mean bond length": {"bar": "missed, with an error in a change of 2.7% among films, against a bar of 2% and 22% for predicting no change", "least_change_taken_as_resolved": "4%"}, "mean coordination number": {"bar": "missed, with an error in a change of 13% (15% among films), against a bar of 10% and 69% for predicting no change", "least_change_taken_as_resolved": "17%"}}, "failed": {"Tauc gap, between like materials": "an error in a change of 29%, against a bar of 9% and 24% for predicting no change"}}, "caution": "Some of these results are doubtful; see the notes after them.", "density_g_per_cm3": {"mean": 6.127, "standard_error": 0.011, "cells": 5}, "youngs_modulus_gpa": null, "refractive_index": {"mean": 5.869, "standard_error": 0.083, "cells": 5}, "mean_coordination": {"mean": 2.988, "standard_error": 0.016, "cells": 5}, "mean_bond_length_angstrom": {"mean": 2.932, "standard_error": 0.003, "cells": 5}, "formation_energy_ev_per_atom": {"mean": 0.02, "standard_error": 0.001, "cells": 5}, "reuss_lower_bound_on_youngs_modulus_gpa": null, "neighbours": {"Sb": {"Sb": {"number": 2.069, "median_distance_angstrom": 2.919}, "Sn": {"number": 0.142, "median_distance_angstrom": 2.989}, "Te": {"number": 1.065, "median_distance_angstrom": 2.901}}, "Sn": {"Sb": {"number": 0.617, "median_distance_angstrom": 2.989}, "Te": {"number": 2.733, "median_distance_angstrom": 2.994}}, "Te": {"Sb": {"number": 1.539, "median_distance_angstrom": 2.901}, "Sn": {"number": 0.911, "median_distance_angstrom": 2.994}}}, "each_cells_hse06_gap_between_levels_at_gamma_ev": [0.411, null, 0.394, 0.417, 0.407], "hse06_shift_of_the_spectrum_ev": 0.172, "each_cells_refractive_index": [6.09, 5.96, 5.968, 5.618, 5.73], "notes_on_the_results": {"why_null": "Values of youngs_modulus_gpa and reuss_lower_bound_on_youngs_modulus_gpa that aren't known to be sound are left out.", "remarks": ["3 of the 6 melts showed Bragg peaks at first, and ended amorphous only when cooled again, faster.", "1 of the 6 melts ended with crystallites or stacked layers, and is left out.", "Cell 2 gave no response to a field. As VASP had left it, its gap in r²SCAN is under 0.25 eV, which is too narrow for a finite field.", "Cell 3 gave no response to a field. As VASP had left it, its gap in r²SCAN is under 0.25 eV, which is too narrow for a finite field.", "Cell 4 gave no response to a field. As VASP had left it, its gap in r²SCAN is under 0.25 eV, which is too narrow for a finite field.", "HSE06's highest filled and lowest empty levels at Γ may be a defect's.", "HSE06's shift is how much further apart it puts the six levels on each side of the gap, on average, than r²SCAN does.", "No Tauc gap is given, since the fitted line ends below the cells' lowest transitions.", "The cells that have a spectrum have a mean density of 6.127 g/cm³.", "These cells' mean spectrum absorbs at the index's wavelength (α is about 100,000 cm⁻¹), so that figure is the real part."]}, "run_times": ["melt and quench on a learned NEP in LAMMPS, and an anneal on PET-MAD-S 1.6, 6 runs (100 atoms): 764 to 1,470 s each on 4 vCPUs (AMD EPYC, Intel Xeon).", "r²SCAN+rVV10 relaxation in our DFT code, 5 runs (100 atoms): 88 to 154 s each on 8 vCPUs (AMD EPYC).", "r²SCAN optical spectrum and HSE06 levels in our DFT code, 5 runs (100 atoms): 121 to 172 s each on 16 vCPUs (AMD EPYC)."]}